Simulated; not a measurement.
{"formula": "Sc5Ti", "space_group": "Cmmm", "property": "relaxed structure and formation energy", "method": {"name": "r²SCAN", "program": "dft", "known_error": "On alloys and other crystals with few anions or none in our tests, it missed measured formation enthalpies by 0.05 eV per atom and volumes by 1.5% on average. Its competing phases and elements may have used any of our builds. Put on one zero, their energies agreed within 0.13 meV per atom in nine of ten, but about one magnetic run in fifty ended in another state."}, "notes": ["A learned potential took the relaxation's first steps, and DFT finished it. No distortion of lower symmetry was looked for, except any that an order of spins or orbitals brings, so the crystal may be unstable against one.", "The hull is built from a list of measured and predicted phases of these elements, in the same method. Most of those were relaxed by a learned potential and then loosely by DFT, which in a few left the potential's cell as it was.", "In our tests the cohesive energies of 22 transition metals missed by 0.4 eV per atom on average, and a compound carries its elements' errors in proportion.", "The states at the Fermi level are averaged over about 0.1 eV.", "A label such as Sc1 counts that element's sites, in the structure's order.", "The formation energy is relative to hcp Sc (ferromagnetic in r²SCAN, unlike the real metal; the moments lower that metal by about 40 meV per Sc atom) and ω-Ti (lower in r²SCAN than its usual form).", "Our list of phases has no other structure of this formula, so none was compared.", "r²SCAN can give a metal moments that are too large, or that the real one lacks, and can choose the wrong order."], "values": {"formation_energy_eV_per_atom": 0.108, "energy_above_hull_meV_per_atom": 108, "cohesive_energy_eV_per_atom": 4.03, "band_gap_eV": 0.0, "states_at_fermi_level_per_eV_per_atom": 0.89, "unenhanced_sommerfeld_coefficient_mJ_per_K2_per_mol_of_atoms": 2.1, "density_g_per_cm3": 3.16, "volume_Å3_per_atom": 23.86, "magnetic_order": "ferromagnetic", "kind_of_order_is_decided_in_this_method": true, "net_moment_μB_per_formula_unit": 2.07, "dimensions_of_bonding": 3, "is_polar": false, "nearest_neighbours_Å": {"Sc–Sc": 3.15, "Sc–Ti": 3.15}, "neighbours": {"Sc1": "8 Sc at 3.15 Å and 4 Ti at 3.39 Å [cuboctahedron]", "Sc2": "2 Ti at 3.15 Å and 10 Sc (2 at 3.15, 4 at 3.21 and 4 at 3.39 Å) [cuboctahedron]", "Sc3": "10 Sc (2 at 3.15, 4 at 3.21 and 4 at 3.39 Å) and 2 Ti at 3.15 Å [cuboctahedron]", "Ti": "12 Sc (8 at 3.15 and 4 at 3.39 Å) [cuboctahedron]"}, "lowest_mixture_of_other_formulas": [{"formula": "Sc", "share_of_atoms": 0.833}, {"formula": "Ti", "share_of_atoms": 0.167}], "energy_above_that_mixture_meV_per_atom": 108}, "structure": {"cell": {"a": 4.791, "b": 12.473, "c": 4.791}, "sites": [["Sc", "2a", 0, 0, 0], ["Sc", "4i", 0, 0.3357, 0], ["Sc", "4j", 0, 0.1644, 0.5], ["Ti", "2c", 0.5, 0, 0.5]], "relaxed_in": "r²SCAN", "before_relaxation": {"source": "a calculated one from the Alexandria database", "space_group": "Cmmm", "cell": {"a": 4.524, "b": 13.494, "c": 4.534}, "sites": [["Sc", "2a", 0, 0, 0], ["Sc", "4i", 0, 0.3401, 0], ["Sc", "4j", 0, 0.159, 0.5], ["Ti", "2c", 0.5, 0, 0.5]]}}, "run_times": {"relaxation_and_ground_state": ["The learned potential PET-MAD, first guess at the structure, which DFT may not use (6 atoms): 14 s on 4 vCPUs (Intel Xeon).", "r²SCAN single point, 8 runs: from 11 s (6 atoms, 75 k-points, spin-polarised) to 80 s (12 atoms, 144 k-points, spin-polarised, light settings) on 4 vCPUs, summing to 3.0 min.", "r²SCAN single point, 11 runs (spin-polarised): from 7 s (12 atoms, 144 k-points, light settings) to 61 s (24 atoms, 80 k-points, light settings) on 16 vCPUs, summing to 3.8 min.", "r²SCAN relaxation, 8 runs (spin-polarised): from 6 s (6 atoms, 256 k-points, 2 steps) to 78 s (12 atoms, 144 k-points, 13 steps) on 16 vCPUs, summing to 3.8 min.", "r²SCAN single point with band energies (6 atoms, 672 k-points, bands at 256 k-points, spin-polarised): 27 s on 16 vCPUs (Intel Xeon).", "Together these used 2.4 vCPU-hours."]}}